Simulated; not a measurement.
{"formula": "SrGa4Al2", "space_group": "Immm", "property": "orbital make-up of the electronic states", "method": {"name": "r²SCAN, with Löwdin's projections of the states", "program": "our DFT code", "known_error": "In our tests on 61 crystals, our DFT code and VASP agreed within 0.05 eV on a centre and 1 point on a share nine times in ten, but another choice of orbitals often changes a share by 10 to 60% of itself, and typically moves a centre by 0.1 eV, or by 0.3 for an early metal's d and 0.7 for a metal's p."}, "notes": ["Our DFT code projects the states on free atoms' orbitals, made orthogonal by Löwdin's method, and our own script averages over energy, so counts and shares are approximate.", "A shell's centre is the mean energy of the middle 80% of its filled states, over all its element's atoms, and its marks are the means around their 10% and 90% points. Its count includes its share of the bonds, so a formally empty shell has one too.", "Energies are from the Fermi level, and states are counted down to −17 eV. A shell may have gaps between its marks, so its centre is a mean and needn't be a level. Weight in a distant band can pull a mark far out, and the centre too.", "Densities of states are of both spins, and are converged to about 5%, except beside narrow peaks and in dips. Those at the Fermi level are averaged over about 0.1 eV, so beside a steep edge they take in its tail.", "The rest of the states lies in shells that aren't named, such as most elements' outer s, or in no orbital, as between the atoms. Most metals' empty p shells aren't projected on, so their neighbours' counts and shares take in part of that weight.", "The empty d shell of Sr is projected on for the shares, and not for the counts.", "The d shell of Sr is wide enough to take in part of the neighbours' states, so its weight at the Fermi level can be too high."], "structure": {"cell": {"a": 4.279, "b": 4.294, "c": 15.809}, "sites": [["Sr", "2a", 0, 0, 0], ["Ga", "4i", 0, 0, 0.42], ["Ga", "4j", 0.5, 0, 0.1683], ["Al", "4j", 0.5, 0, 0.3256]], "relaxed_in": "r²SCAN", "starting_structure": "a calculated one from the Alexandria database"}, "values": {"filled_shells": {"Ga 4s": {"electrons_per_atom": 1.1, "centre_eV": -6.88, "lower_mark_eV": -9.7, "upper_mark_eV": -2.8}, "Ga 4p": {"electrons_per_atom": 2.4, "centre_eV": -3.25, "lower_mark_eV": -7.6, "upper_mark_eV": -0.9}, "Al 3p": {"electrons_per_atom": 1.9, "centre_eV": -3.55, "lower_mark_eV": -8.6, "upper_mark_eV": -0.9}}, "states_at_the_fermi_level_per_eV_per_atom": 0.29, "mean_states_per_eV_per_atom_in_ranges_from_the_fermi_level": {"−1.5 to 0 eV": 0.33, "−0.3 to 0 eV": 0.26, "0 to 0.3 eV": 0.27, "0 to 1.5 eV": 0.31}, "shares_at_the_fermi_level_percent": {"Ga 4p": 42, "Sr 4d": 25, "Al 3p": 20, "Ga 4s": 7, "the rest": 7}, "states_at_the_fermi_level_per_eV_per_atom_of_its_element": {"Sr 4d": 0.51, "Ga 4s": 0.037, "Ga 4p": 0.21, "Al 3p": 0.2}}, "ground_state": {"method": "r²SCAN", "program": "our DFT code", "energy_above_hull_meV_per_atom": 78, "magnetic_order": "none"}, "notes_on_the_results": {"notes": ["Within 1.5 eV of the Fermi level the density of states, per eV and atom and averaged over about 0.1 eV, is highest (0.58) at −1.45 eV. It stays above half of that from −2.63 to −0.83 eV, which reaches beyond those 1.5 eV. Within 1.5 eV of the Fermi level it is lowest (0.17) at −0.45 eV."]}, "run_times": {"this_property": ["Our DFT code, r²SCAN single point with density of states, 2 runs (7 atoms, 9×9×9 k-mesh, 16×16×16 k-mesh for the density of states): 16 to 22 s each on 16 vCPUs (AMD EPYC).", "Of these, the runs added for the analysis of the shells (methods run: r²SCAN) used 5.9 vCPU-minutes.", "Of these, the runs added for the analysis of the Fermi level (methods run: r²SCAN) used 4.3 vCPU-minutes.", "A calculation may also rest on runs that weren't added for it."]}}